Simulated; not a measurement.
{"material": "amorphous Al₆₂B₃₈ oxynitride with 49% N", "family": "silicate glasses and oxynitrides", "design": {"base": "Al", "second": "B", "second_percent": 38, "third": null, "third_percent": 0, "fourth": null, "fourth_percent": 0, "nitrogen": 49}, "nominal_atomic_percent": {"Al": 28.12, "B": 17.23, "N": 26.78, "O": 27.87}, "method": "One cell of this glass, which learned potentials quenched from the melt and DFT then relaxed. One cell's values scatter about the glass's. Springs kept the hot anions from pairing. So fast a quench leaves more disorder than a real glass has, and the composition may really crystallise or unmix. VASP then calculated the cells in r²SCAN+rVV10 at one k-point, without spin. A cell counts as relaxed if no force is over 0.15 eV/Å. A learned potential proposes how the ions follow a strain or a field, and directions in which it slides are pinned. That can leave one cell's modulus a fifth too high. The moduli are Voigt's averages, an upper bound. Neighbours are counted within 1.32 times the cation's usual distance to its three nearest anions, and their means are over the cations. The mean bond length averages each kind of bond's median. The formation energy is from the elements' crystals and molecules, whose runs had their own cutoff and k-meshes, with no correction. The electrons' responses are plain r²SCAN's. The spectrum is of independent electrons on a finer mesh, with the empty bands raised by HSE06's shift. Tauc's line is fitted where α is 30,000 to 200,000 per cm, and no gap is given where it ends well below the cells' lowest transitions. The index is at 633 nm, from ε∞ in a finite field, with that spectrum's dispersion.", "check_against_measurements": {"summary": "Against measurements on dense films and bulk glasses of oxides and oxynitrides, this method's mean error, and its root-mean-square error in a change, were: density 1% low and 5% (45 cases); Young's modulus 18% low and 21% (29 cases); index 1% high and 3% (34 cases); dielectric constant κ 3% low and 37% (76 cases); Tauc gap 13% low and 23% (31 cases, and 1 with no value). Over amorphous materials of all sorts, they were 1% high and 2% for 50 bond lengths, and 1% high and 13% for 53 coordination numbers. No formation energy or thermal conductivity was compared.", "properties": {"density": {"bar": "met", "least_change_taken_as_resolved": "12%"}, "Young's modulus": {"bar": "missed, with an error in a change of 21% (23% among films), against a bar of 11% and 64% for predicting no change", "least_change_taken_as_resolved": "26%"}, "refractive index": {"bar": "missed, with an error in a change of 4.1% among films, against a bar of 3.5% and 19% for predicting no change", "least_change_taken_as_resolved": "7%"}, "dielectric constant κ": {"bar": "missed, with an error in a change of 37% (45% among films), against a bar of 15% and 90% for predicting no change", "least_change_taken_as_resolved": "45%"}, "Tauc gap": {"bar": "missed, with an error in a change of 23%, against a bar of 9% and 39% for predicting no change", "least_change_taken_as_resolved": "26%"}, "mean bond length": {"bar": "missed, with an error in a change of 2.7% among films, against a bar of 2% and 22% for predicting no change", "least_change_taken_as_resolved": "4%"}, "mean coordination number": {"bar": "missed, with an error in a change of 13% (15% among films), against a bar of 10% and 69% for predicting no change", "least_change_taken_as_resolved": "17%"}}}, "caution": "Some of these results are doubtful; see the notes after them.", "atoms_in_the_cell": {"Al": 28, "B": 16, "N": 26, "O": 27}, "density_g_per_cm3": 2.716, "youngs_modulus_gpa": 166.542, "mean_coordination": 3.727, "mean_bond_length_angstrom": 1.725, "formation_energy_ev_per_atom": -2.045, "bulk_modulus_gpa": 128.343, "shear_modulus_gpa": 64.867, "failures": [], "structure_from_the_learned_potential": {"cubic_cell_side_angstrom": 10.174, "positions_angstrom": {"Al": [[3.97, 1.649, 9.714], [3.501, 5.337, 5.407], [8.919, 9.761, 5.28], [1.462, 2.626, 2.395], [5.037, 6.646, 0.401], [4.134, 4.477, 1.813], [7.597, 4.353, 5.226], [9.468, 9.65, 8.729], [1.079, 9.826, 3.206], [7.064, 7.455, 5.023], [0.898, 0.041, 6.612], [1.902, 5.902, 0.008], [2.751, 7.389, 7.446], [8.312, 6.71, 10.122], [6.64, 1.281, 8.637], [1.308, 2.676, 5.663], [1.06, 2.273, 9.5], [6.865, 9.233, 0.05], [0.111, 8.135, 0.958], [6.118, 7.843, 8.13], [5.166, 8.862, 2.627], [5.46, 3.294, 3.874], [3.332, 4.538, 8.671], [8.964, 1.06, 1.034], [5.686, 6.031, 3.48], [8.356, 8.649, 2.543], [8.938, 5.739, 2.979], [3.81, 0.579, 6.863]], "B": [[5.57, 4.498, 7.015], [2.712, 8.053, 1.66], [3.365, 0.844, 2.36], [4.76, 0.39, 4.466], [7.819, 5.027, 7.819], [9.196, 2.578, 7.497], [9.715, 4.517, 9.241], [2.009, 9.871, 8.538], [4.462, 9.279, 8.73], [8.04, 3.085, 2.556], [5.59, 2.312, 6.167], [0.932, 4.533, 4.379], [7.051, 1.716, 4.398], [9.939, 3.813, 1.129], [4.322, 8.149, 5.164], [6.209, 2.331, 1.177]], "N": [[8.956, 4.112, 2.121], [4.344, 9.611, 5.47], [4.413, 4.788, 3.919], [1.788, 8.893, 7.513], [1.786, 7.526, 0.751], [7.443, 3.054, 3.909], [5.564, 1.637, 4.79], [3.757, 5.31, 0.097], [8.907, 7.077, 1.727], [0.436, 4.748, 0.181], [6.036, 3.684, 5.957], [3.561, 7.11, 5.814], [4.476, 0.294, 3.045], [6.617, 7.362, 9.838], [5.706, 1.998, 10.075], [7.433, 5.846, 4.176], [8.551, 5.256, 9.016], [5.145, 1.731, 7.334], [0.218, 2.381, 1.007], [0.881, 0.541, 8.86], [5.385, 7.768, 4.118], [8.159, 0.26, 9.732], [3.419, 0.088, 8.751], [7.555, 2.074, 1.659], [9.807, 9.719, 2.003], [5.832, 9.634, 8.73]], "O": [[9.983, 2.212, 6.428], [10.014, 3.297, 8.505], [2.255, 1.347, 6.274], [1.876, 4.445, 5.481], [9.306, 9.714, 6.962], [6.392, 5.175, 7.865], [3.197, 1.172, 1.068], [4.183, 4.671, 7.104], [0.733, 3.163, 4.018], [6.974, 7.647, 6.696], [5.309, 3.06, 2.073], [9.493, 8.029, 9.518], [0.259, 5.585, 4.0], [7.972, 2.165, 7.757], [6.762, 9.11, 1.861], [4.256, 7.88, 8.477], [2.528, 3.887, 2.099], [2.129, 1.124, 3.102], [2.724, 2.88, 9.067], [2.154, 5.902, 8.314], [2.327, 8.667, 2.814], [8.478, 4.682, 6.683], [8.344, 8.427, 4.303], [0.465, 9.961, 4.854], [7.868, 0.729, 4.612], [4.145, 7.997, 1.397], [5.618, 5.74, 1.786]]}}, "structure_relaxed_by_dft": {"cubic_cell_side_angstrom": 10.178, "positions_angstrom": {"Al": [[3.968, 1.648, 9.731], [3.503, 5.328, 5.418], [8.916, 9.766, 5.292], [1.482, 2.611, 2.393], [5.033, 6.65, 0.394], [4.137, 4.484, 1.814], [7.591, 4.362, 5.224], [9.462, 9.661, 8.734], [1.086, 9.831, 3.224], [7.069, 7.463, 5.019], [0.893, 0.05, 6.623], [1.9, 5.911, 0.002], [2.753, 7.389, 7.446], [8.324, 6.719, 10.127], [6.648, 1.285, 8.646], [1.31, 2.659, 5.657], [1.061, 2.273, 9.503], [6.876, 9.228, 0.043], [0.118, 8.146, 0.962], [6.119, 7.831, 8.134], [5.182, 8.851, 2.619], [5.46, 3.292, 3.866], [3.317, 4.535, 8.677], [8.971, 1.053, 1.04], [5.679, 6.03, 3.487], [8.367, 8.655, 2.547], [8.937, 5.745, 2.977], [3.815, 0.575, 6.874]], "B": [[5.574, 4.49, 7.035], [2.716, 8.068, 1.644], [3.379, 0.827, 2.368], [4.757, 0.381, 4.473], [7.83, 5.046, 7.813], [9.199, 2.581, 7.501], [9.732, 4.54, 9.23], [2.012, 9.872, 8.534], [4.476, 9.289, 8.736], [8.031, 3.089, 2.56], [5.591, 2.322, 6.172], [0.93, 4.526, 4.369], [7.038, 1.718, 4.402], [9.94, 3.823, 1.132], [4.318, 8.147, 5.171], [6.214, 2.321, 1.176]], "N": [[8.939, 4.117, 2.105], [4.349, 9.61, 5.481], [4.412, 4.78, 3.926], [1.805, 8.905, 7.493], [1.797, 7.55, 0.725], [7.444, 3.055, 3.917], [5.543, 1.641, 4.785], [3.75, 5.31, 0.101], [8.919, 7.085, 1.724], [0.434, 4.764, 0.182], [6.043, 3.69, 5.975], [3.566, 7.101, 5.815], [4.488, 0.281, 3.05], [6.622, 7.357, 9.844], [5.705, 2.001, 10.082], [7.431, 5.851, 4.167], [8.573, 5.284, 8.999], [5.152, 1.732, 7.335], [0.225, 2.386, 1.013], [0.878, 0.548, 8.836], [5.39, 7.771, 4.12], [8.157, 0.273, 9.737], [3.428, 0.088, 8.763], [7.557, 2.061, 1.676], [9.82, 9.726, 2.005], [5.849, 9.634, 8.72]], "O": [[9.996, 2.209, 6.435], [10.012, 3.297, 8.517], [2.268, 1.345, 6.274], [1.881, 4.43, 5.474], [9.305, 9.712, 6.971], [6.399, 5.185, 7.874], [3.189, 1.165, 1.076], [4.182, 4.666, 7.12], [0.727, 3.149, 4.007], [6.97, 7.65, 6.692], [5.316, 3.072, 2.073], [9.495, 8.048, 9.528], [0.256, 5.581, 3.992], [7.971, 2.17, 7.759], [6.777, 9.104, 1.854], [4.26, 7.879, 8.471], [2.53, 3.896, 2.115], [2.146, 1.119, 3.123], [2.723, 2.877, 9.082], [2.148, 5.9, 8.315], [2.323, 8.667, 2.812], [8.484, 4.687, 6.674], [8.354, 8.433, 4.304], [0.455, 9.986, 4.861], [7.843, 0.726, 4.648], [4.154, 8.015, 1.381], [5.595, 5.758, 1.794]]}}, "notes_on_the_results": {"known_limit": "Over the 6 cells of amorphous Al₆₂B₃₈ oxynitride with 49% N, 6 of the 100 B atoms have only two neighbours. The learned potential's fast quench often leaves such atoms, so boron's coordination here, and the properties that depend on it, needn't be a real glass's."}, "run_times": ["melt and quench on the learned potential PET-MAD-S 1.6 (with VASP's single points, to correct its pressure), 6 runs (95 to 99 atoms): 6,645 to 11,014 s each on 4 vCPUs (AMD EPYC).", "r²SCAN+rVV10 relaxation in VASP, 6 runs (95 to 99 atoms): 226 to 645 s each on 16 vCPUs (AMD EPYC).", "r²SCAN response to a field in VASP, 4 runs (95 to 99 atoms): 375 to 657 s each on 16 vCPUs (AMD EPYC, Intel Xeon).", "r²SCAN+rVV10 force constants in VASP, 4 runs (95 to 99 atoms): 307 to 679 s each on 16 vCPUs (AMD EPYC, Intel Xeon).", "r²SCAN+rVV10 elastic constants in VASP, 6 runs (95 to 99 atoms): 577 to 1,177 s each on 16 vCPUs (AMD EPYC, Intel Xeon).", "HSE06 levels in VASP, 4 runs (95 to 99 atoms): 73 to 100 s each on 16 vCPUs (AMD EPYC, Intel Xeon).", "r²SCAN optical spectrum in VASP, 4 runs (95 to 99 atoms): 339 to 390 s each on 16 vCPUs (AMD EPYC, Intel Xeon)."]}